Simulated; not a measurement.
{"formula": "SiO2", "space_group": "C222", "property": "infrared spectrum", "method": {"name": "r²SCAN, from the harmonic vibrations at Γ and the Born charges", "program": "dft", "known_error": "In our tests of r²SCAN on 200 measured infrared and Raman lines of 41 crystals, half of the frequencies were within 1.6% and nine in ten within 7%, soft ones worst, but no intensity was compared with a measurement."}, "notes": ["By symmetry, the optical modes are 34A, seen in Raman spectra alone; and 36B1 + 35B2 + 36B3, seen in both Raman and infrared spectra.", "Only a few kinds of bond are examined in naming a mode's motion, so it may also stretch others.", "The lines are at their harmonic, transverse frequencies. Stability away from Γ wasn't calculated. Intensities are areas, averaged over directions and for a mole of the formula as it's written. A relative one has the largest as 100, and is null where symmetry forbids the line. Brackets give the direction of the field that is absorbed. Only the main shares of the kinetic energy are given.", "The remaining notes are on the crystal's structure and ground state.", "The gap in r²SCAN is typically 20 to 30% too narrow, by our tests."], "caution": "Some of these results are doubtful; see the notes after them.", "values": {"infrared_active_lines": 107, "strongest_line_cm-1": 1084, "its_intensity_km_per_mol": 590, "total_intensity_km_per_mol": 2350, "highest_polar_longitudinal_frequency_cm-1": 1277, "lines": [{"frequency_cm-1": 31, "symmetry": "B3 (∥ a)", "relative_intensity": 0, "raman_active": true, "kinetic_energy": "O 77%, Si 23%"}, {"frequency_cm-1": 38, "symmetry": "B1 (∥ c)", "relative_intensity": 0, "raman_active": true, "kinetic_energy": "O 77%, Si 23%"}, {"frequency_cm-1": 41, "symmetry": "B2 (∥ b)", "relative_intensity": 0, "raman_active": true, "kinetic_energy": "O 75%, Si 25%"}, {"frequency_cm-1": 54, "symmetry": "B3 (∥ a)", "relative_intensity": 0, "raman_active": true, "kinetic_energy": "O 73%, Si 27%"}, {"frequency_cm-1": 65, "symmetry": "B2 (∥ b)", "relative_intensity": 0, "raman_active": true, "kinetic_energy": "O 85%, Si 15%"}, {"frequency_cm-1": 69, "symmetry": "A", "relative_intensity": null, "raman_active": true, "kinetic_energy": "O 91%"}, {"frequency_cm-1": 71, "symmetry": "A", "relative_intensity": null, "raman_active": true, "kinetic_energy": "O 62%, Si 38%"}, {"frequency_cm-1": 78, "symmetry": "B2 (∥ b)", "relative_intensity": 0, "raman_active": true, "kinetic_energy": "O 83%, Si 17%"}, {"frequency_cm-1": 84, "symmetry": "A", "relative_intensity": null, "raman_active": true, "kinetic_energy": "O 71%, Si 29%"}, {"frequency_cm-1": 91, "symmetry": "B3 (∥ a)", "relative_intensity": 0, "raman_active": true, "kinetic_energy": "O 63%, Si 37%"}, {"frequency_cm-1": 95, "symmetry": "B1 (∥ c)", "relative_intensity": 0, "raman_active": true, "kinetic_energy": "O 67%, Si 33%"}, {"frequency_cm-1": 100, "symmetry": "A", "relative_intensity": null, "raman_active": true, "kinetic_energy": "O 56%, Si 44%"}, {"frequency_cm-1": 109, "symmetry": "B1 (∥ c)", "relative_intensity": 0, "raman_active": true, "kinetic_energy": "O 61%, Si 39%"}, {"frequency_cm-1": 130, "symmetry": "B3 (∥ a)", "relative_intensity": 0, "raman_active": true, "kinetic_energy": "O 66%, Si 34%"}, {"frequency_cm-1": 132, "symmetry": "B2 (∥ b)", "relative_intensity": 0, "raman_active": true, "kinetic_energy": "O 61%, Si 39%"}, {"frequency_cm-1": 135, "symmetry": "B1 (∥ c)", "relative_intensity": 0, "raman_active": true, "kinetic_energy": "O 89%"}, {"frequency_cm-1": 143, "symmetry": "A", "relative_intensity": null, "raman_active": true, "kinetic_energy": "O 86%"}, {"frequency_cm-1": 152, "symmetry": "B1 (∥ c)", "relative_intensity": 0, "raman_active": true, "kinetic_energy": "O 78%, Si 22%"}, {"frequency_cm-1": 158, "symmetry": "B3 (∥ a)", "relative_intensity": 0, "raman_active": true, "kinetic_energy": "O 82%, Si 18%"}, {"frequency_cm-1": 160, "symmetry": "B2 (∥ b)", "relative_intensity": 0, "raman_active": true, "kinetic_energy": "O 82%, Si 18%"}, {"frequency_cm-1": 167, "symmetry": "B1 (∥ c)", "relative_intensity": 0, "raman_active": true, "kinetic_energy": "O 70%, Si 30%"}, {"frequency_cm-1": 173, "symmetry": "B3 (∥ a)", "relative_intensity": 0, "raman_active": true, "kinetic_energy": "O 81%, Si 19%"}, {"frequency_cm-1": 185, "symmetry": "A", "relative_intensity": null, "raman_active": true, "kinetic_energy": "O 92%"}, {"frequency_cm-1": 189, "symmetry": "B3 (∥ a)", "relative_intensity": 0, "raman_active": true, "kinetic_energy": "O 80%, Si 20%"}, {"frequency_cm-1": 192, "symmetry": "B2 (∥ b)", "relative_intensity": 0, "raman_active": true, "kinetic_energy": "O 65%, Si 35%"}, {"frequency_cm-1": 198, "symmetry": "B3 (∥ a)", "relative_intensity": 0, "raman_active": true, "kinetic_energy": "O 74%, Si 26%"}, {"frequency_cm-1": 199, "symmetry": "B1 (∥ c)", "relative_intensity": 0, "raman_active": true, "kinetic_energy": "O 75%, Si 25%"}, {"frequency_cm-1": 220, "symmetry": "B2 (∥ b)", "relative_intensity": 0, "raman_active": true, "kinetic_energy": "O 84%, Si 16%"}, {"frequency_cm-1": 222, "symmetry": "B1 (∥ c)", "relative_intensity": 0, "raman_active": true, "kinetic_energy": "O 82%, Si 18%"}, {"frequency_cm-1": 225, "symmetry": "A", "relative_intensity": null, "raman_active": true, "kinetic_energy": "O 80%, Si 20%"}, {"frequency_cm-1": 242, "symmetry": "A", "relative_intensity": null, "raman_active": true, "kinetic_energy": "O 81%, Si 19%"}, {"frequency_cm-1": 248, "symmetry": "B2 (∥ b)", "relative_intensity": 0, "raman_active": true, "kinetic_energy": "O 92%"}, {"frequency_cm-1": 258, "symmetry": "B2 (∥ b)", "relative_intensity": 0, "raman_active": true, "kinetic_energy": "O 59%, Si 41%"}, {"frequency_cm-1": 260, "symmetry": "B3 (∥ a)", "relative_intensity": 0, "raman_active": true, "kinetic_energy": "O 88%"}, {"frequency_cm-1": 264, "symmetry": "B1 (∥ c)", "relative_intensity": 0, "raman_active": true, "kinetic_energy": "O 89%"}, {"frequency_cm-1": 275, "symmetry": "A", "relative_intensity": null, "raman_active": true, "kinetic_energy": "O 85%, Si 15%"}, {"frequency_cm-1": 279, "symmetry": "B1 (∥ c)", "relative_intensity": 0, "raman_active": true, "kinetic_energy": "O 91%"}, {"frequency_cm-1": 288, "symmetry": "B3 (∥ a)", "relative_intensity": 0, "raman_active": true, "kinetic_energy": "O 93%"}, {"frequency_cm-1": 295, "symmetry": "B1 (∥ c)", "relative_intensity": 0, "raman_active": true, "kinetic_energy": "O 87%"}, {"frequency_cm-1": 298, "symmetry": "B3 (∥ a)", "relative_intensity": 0, "raman_active": true, "kinetic_energy": "O 87%"}, {"frequency_cm-1": 309, "symmetry": "B2 (∥ b)", "relative_intensity": 2, "raman_active": true, "kinetic_energy": "O 78%, Si 22%"}, {"frequency_cm-1": 316, "symmetry": "A", "relative_intensity": null, "raman_active": true, "kinetic_energy": "O 74%, Si 26%"}, {"frequency_cm-1": 317, "symmetry": "B3 (∥ a)", "relative_intensity": 1, "raman_active": true, "kinetic_energy": "O 83%, Si 17%"}, {"frequency_cm-1": 318, "symmetry": "B1 (∥ c)", "relative_intensity": 0, "raman_active": true, "kinetic_energy": "O 74%, Si 26%"}, {"frequency_cm-1": 322, "symmetry": "B2 (∥ b)", "relative_intensity": 0, "raman_active": true, "kinetic_energy": "O 93%"}, {"frequency_cm-1": 334, "symmetry": "A", "relative_intensity": null, "raman_active": true, "kinetic_energy": "O 92%"}, {"frequency_cm-1": 337, "symmetry": "B2 (∥ b)", "relative_intensity": 0, "raman_active": true, "kinetic_energy": "O 90%"}, {"frequency_cm-1": 346, "symmetry": "B2 (∥ b)", "relative_intensity": 0, "raman_active": true, "kinetic_energy": "O 77%, Si 23%"}, {"frequency_cm-1": 348, "symmetry": "B3 (∥ a)", "relative_intensity": 0, "raman_active": true, "kinetic_energy": "Si 52%, O 48%"}, {"frequency_cm-1": 356, "symmetry": "B1 (∥ c)", "relative_intensity": 0, "raman_active": true, "kinetic_energy": "O 86%"}, {"frequency_cm-1": 357, "symmetry": "A", "relative_intensity": null, "raman_active": true, "kinetic_energy": "O 91%"}, {"frequency_cm-1": 358, "symmetry": "B3 (∥ a)", "relative_intensity": 0, "raman_active": true, "kinetic_energy": "O 88%"}, {"frequency_cm-1": 365, "symmetry": "B1 (∥ c)", "relative_intensity": 0, "raman_active": true, "kinetic_energy": "O 91%"}, {"frequency_cm-1": 370, "symmetry": "A", "relative_intensity": null, "raman_active": true, "kinetic_energy": "O 87%"}, {"frequency_cm-1": 384, "symmetry": "B2 (∥ b)", "relative_intensity": 5, "raman_active": true, "kinetic_energy": "O 70%, Si 30%"}, {"frequency_cm-1": 387, "symmetry": "A", "relative_intensity": null, "raman_active": true, "kinetic_energy": "O 79%, Si 21%"}, {"frequency_cm-1": 388, "symmetry": "B1 (∥ c)", "relative_intensity": 0, "raman_active": true, "kinetic_energy": "O 82%, Si 18%"}, {"frequency_cm-1": 401, "symmetry": "B3 (∥ a)", "relative_intensity": 3, "raman_active": true, "kinetic_energy": "O 74%, Si 26%"}, {"frequency_cm-1": 406, "symmetry": "B3 (∥ a)", "relative_intensity": 3, "raman_active": true, "kinetic_energy": "O 85%, Si 15%"}, {"frequency_cm-1": 407, "symmetry": "A", "relative_intensity": null, "raman_active": true, "kinetic_energy": "O 81%, Si 19%"}, {"frequency_cm-1": 409, "symmetry": "B1 (∥ c)", "relative_intensity": 0, "raman_active": true, "kinetic_energy": "O 70%, Si 30%"}, {"frequency_cm-1": 414, "symmetry": "B2 (∥ b)", "relative_intensity": 0, "raman_active": true, "kinetic_energy": "O 81%, Si 19%"}, {"frequency_cm-1": 415, "symmetry": "B1 (∥ c)", "relative_intensity": 0, "raman_active": true, "kinetic_energy": "O 73%, Si 27%"}, {"frequency_cm-1": 417, "symmetry": "B2 (∥ b)", "relative_intensity": 1, "raman_active": true, "kinetic_energy": "O 59%, Si 41%"}, {"frequency_cm-1": 419, "symmetry": "A", "relative_intensity": null, "raman_active": true, "kinetic_energy": "O 74%, Si 26%"}, {"frequency_cm-1": 435, "symmetry": "B2 (∥ b)", "relative_intensity": 0, "raman_active": true, "kinetic_energy": "O 91%"}, {"frequency_cm-1": 436, "symmetry": "A", "relative_intensity": null, "raman_active": true, "kinetic_energy": "O 86%"}, {"frequency_cm-1": 438, "symmetry": "B3 (∥ a)", "relative_intensity": 0, "raman_active": true, "kinetic_energy": "O 74%, Si 26%"}, {"frequency_cm-1": 449, "symmetry": "B1 (∥ c)", "relative_intensity": 5, "raman_active": true, "kinetic_energy": "O 68%, Si 32%"}, {"frequency_cm-1": 449, "symmetry": "B3 (∥ a)", "relative_intensity": 0, "raman_active": true, "kinetic_energy": "O 77%, Si 23%"}, {"frequency_cm-1": 450, "symmetry": "B3 (∥ a)", "relative_intensity": 0, "raman_active": true, "kinetic_energy": "O 67%, Si 33%"}, {"frequency_cm-1": 451, "symmetry": "B2 (∥ b)", "relative_intensity": 4, "raman_active": true, "kinetic_energy": "O 71%, Si 29%"}, {"frequency_cm-1": 452, "symmetry": "B1 (∥ c)", "relative_intensity": 20, "raman_active": true, "kinetic_energy": "O 66%, Si 34%"}, {"frequency_cm-1": 453, "symmetry": "A", "relative_intensity": null, "raman_active": true, "kinetic_energy": "O 71%, Si 29%"}, {"frequency_cm-1": 460, "symmetry": "A", "relative_intensity": null, "raman_active": true, "kinetic_energy": "O 85%"}, {"frequency_cm-1": 465, "symmetry": "B2 (∥ b)", "relative_intensity": 2, "raman_active": true, "kinetic_energy": "O 90%"}, {"frequency_cm-1": 466, "symmetry": "B3 (∥ a)", "relative_intensity": 17, "raman_active": true, "kinetic_energy": "O 72%, Si 28%"}, {"frequency_cm-1": 467, "symmetry": "B1 (∥ c)", "relative_intensity": 2, "raman_active": true, "kinetic_energy": "O 69%, Si 31%"}, {"frequency_cm-1": 515, "symmetry": "B1 (∥ c)", "relative_intensity": 0, "raman_active": true, "kinetic_energy": "O 61%, Si 39%"}, {"frequency_cm-1": 517, "symmetry": "B3 (∥ a)", "relative_intensity": 0, "raman_active": true, "kinetic_energy": "O 51%, Si 49%"}, {"frequency_cm-1": 533, "symmetry": "B2 (∥ b)", "relative_intensity": 0, "raman_active": true, "kinetic_energy": "O 57%, Si 43%"}, {"frequency_cm-1": 559, "symmetry": "A", "relative_intensity": null, "raman_active": true, "kinetic_energy": "O 56%, Si 44%"}, {"frequency_cm-1": 562, "symmetry": "B1 (∥ c)", "relative_intensity": 0, "raman_active": true, "kinetic_energy": "Si 63%, O 37%"}, {"frequency_cm-1": 570, "symmetry": "B2 (∥ b)", "relative_intensity": 12, "raman_active": true, "kinetic_energy": "O 60%, Si 40%"}, {"frequency_cm-1": 574, "symmetry": "B3 (∥ a)", "relative_intensity": 0, "raman_active": true, "kinetic_energy": "O 55%, Si 45%"}, {"frequency_cm-1": 624, "symmetry": "A", "relative_intensity": null, "raman_active": true, "kinetic_energy": "Si 60%, O 40%"}, {"frequency_cm-1": 651, "symmetry": "B1 (∥ c)", "relative_intensity": 0, "raman_active": true, "kinetic_energy": "Si 75%, O 25%"}, {"frequency_cm-1": 705, "symmetry": "B2 (∥ b)", "relative_intensity": 0, "raman_active": true, "kinetic_energy": "Si 70%, O 30%"}, {"frequency_cm-1": 711, "symmetry": "A", "relative_intensity": null, "raman_active": true, "kinetic_energy": "Si 70%, O 30%"}, {"frequency_cm-1": 712, "symmetry": "B3 (∥ a)", "relative_intensity": 0, "raman_active": true, "kinetic_energy": "Si 73%, O 27%"}, {"frequency_cm-1": 731, "symmetry": "B2 (∥ b)", "relative_intensity": 0, "raman_active": true, "kinetic_energy": "Si 79%, O 21%"}, {"frequency_cm-1": 767, "symmetry": "B3 (∥ a)", "relative_intensity": 1, "raman_active": true, "kinetic_energy": "Si 77%, O 23%"}, {"frequency_cm-1": 777, "symmetry": "A", "relative_intensity": null, "raman_active": true, "kinetic_energy": "Si 89%", "motion": "stretches Si–O"}, {"frequency_cm-1": 777, "symmetry": "B1 (∥ c)", "relative_intensity": 0, "raman_active": true, "kinetic_energy": "Si 81%, O 19%"}, {"frequency_cm-1": 781, "symmetry": "B2 (∥ b)", "relative_intensity": 0, "raman_active": true, "kinetic_energy": "Si 88%", "motion": "stretches Si–O"}, {"frequency_cm-1": 781, "symmetry": "B1 (∥ c)", "relative_intensity": 3, "raman_active": true, "kinetic_energy": "Si 86%", "motion": "stretches Si–O"}, {"frequency_cm-1": 782, "symmetry": "B3 (∥ a)", "relative_intensity": 1, "raman_active": true, "kinetic_energy": "Si 91%"}, {"frequency_cm-1": 784, "symmetry": "B1 (∥ c)", "relative_intensity": 0, "raman_active": true, "kinetic_energy": "Si 86%", "motion": "stretches Si–O"}, {"frequency_cm-1": 788, "symmetry": "A", "relative_intensity": null, "raman_active": true, "kinetic_energy": "Si 86%", "motion": "stretches Si–O"}, {"frequency_cm-1": 790, "symmetry": "B2 (∥ b)", "relative_intensity": 0, "raman_active": true, "kinetic_energy": "Si 86%", "motion": "stretches Si–O"}, {"frequency_cm-1": 791, "symmetry": "B3 (∥ a)", "relative_intensity": 3, "raman_active": true, "kinetic_energy": "Si 84%, O 16%", "motion": "stretches Si–O"}, {"frequency_cm-1": 793, "symmetry": "A", "relative_intensity": null, "raman_active": true, "kinetic_energy": "Si 90%", "motion": "stretches Si–O"}, {"frequency_cm-1": 798, "symmetry": "B2 (∥ b)", "relative_intensity": 0, "raman_active": true, "kinetic_energy": "Si 85%, O 15%"}, {"frequency_cm-1": 801, "symmetry": "A", "relative_intensity": null, "raman_active": true, "kinetic_energy": "Si 85%", "motion": "stretches Si–O"}, {"frequency_cm-1": 802, "symmetry": "B3 (∥ a)", "relative_intensity": 2, "raman_active": true, "kinetic_energy": "Si 83%, O 17%", "motion": "stretches Si–O"}, {"frequency_cm-1": 806, "symmetry": "B1 (∥ c)", "relative_intensity": 0, "raman_active": true, "kinetic_energy": "Si 83%, O 17%", "motion": "stretches Si–O"}, {"frequency_cm-1": 806, "symmetry": "B2 (∥ b)", "relative_intensity": 0, "raman_active": true, "kinetic_energy": "Si 82%, O 18%", "motion": "stretches Si–O"}, {"frequency_cm-1": 810, "symmetry": "A", "relative_intensity": null, "raman_active": true, "kinetic_energy": "Si 82%, O 18%", "motion": "stretches Si–O"}, {"frequency_cm-1": 817, "symmetry": "A", "relative_intensity": null, "raman_active": true, "kinetic_energy": "Si 82%, O 18%", "motion": "stretches Si–O"}, {"frequency_cm-1": 1081, "symmetry": "B3 (∥ a)", "relative_intensity": 2, "raman_active": true, "kinetic_energy": "O 76%, Si 24%", "motion": "stretches Si–O"}, {"frequency_cm-1": 1081, "symmetry": "B2 (∥ b)", "relative_intensity": 2, "raman_active": true, "kinetic_energy": "O 76%, Si 24%", "motion": "stretches Si–O"}, {"frequency_cm-1": 1081, "symmetry": "B1 (∥ c)", "relative_intensity": 2, "raman_active": true, "kinetic_energy": "O 76%, Si 24%", "motion": "stretches Si–O"}, {"frequency_cm-1": 1082, "symmetry": "A", "relative_intensity": null, "raman_active": true, "kinetic_energy": "O 77%, Si 23%", "motion": "stretches Si–O"}, {"frequency_cm-1": 1082, "symmetry": "B3 (∥ a)", "relative_intensity": 2, "raman_active": true, "kinetic_energy": "O 77%, Si 23%", "motion": "stretches Si–O"}, {"frequency_cm-1": 1082, "symmetry": "B2 (∥ b)", "relative_intensity": 3, "raman_active": true, "kinetic_energy": "O 77%, Si 23%", "motion": "stretches Si–O"}, {"frequency_cm-1": 1083, "symmetry": "A", "relative_intensity": null, "raman_active": true, "kinetic_energy": "O 76%, Si 24%", "motion": "stretches Si–O"}, {"frequency_cm-1": 1084, "symmetry": "B1 (∥ c)", "relative_intensity": 100, "raman_active": true, "kinetic_energy": "O 76%, Si 24%", "motion": "stretches Si–O"}, {"frequency_cm-1": 1090, "symmetry": "B1 (∥ c)", "relative_intensity": 0, "raman_active": true, "kinetic_energy": "O 76%, Si 24%", "motion": "stretches Si–O"}, {"frequency_cm-1": 1094, "symmetry": "B3 (∥ a)", "relative_intensity": 91, "raman_active": true, "kinetic_energy": "O 76%, Si 24%", "motion": "stretches Si–O"}, {"frequency_cm-1": 1095, "symmetry": "A", "relative_intensity": null, "raman_active": true, "kinetic_energy": "O 77%, Si 23%", "motion": "stretches Si–O"}, {"frequency_cm-1": 1097, "symmetry": "B1 (∥ c)", "relative_intensity": 0, "raman_active": true, "kinetic_energy": "O 76%, Si 24%", "motion": "stretches Si–O"}, {"frequency_cm-1": 1098, "symmetry": "B2 (∥ b)", "relative_intensity": 79, "raman_active": true, "kinetic_energy": "O 76%, Si 24%", "motion": "stretches Si–O"}, {"frequency_cm-1": 1102, "symmetry": "B3 (∥ a)", "relative_intensity": 0, "raman_active": true, "kinetic_energy": "O 78%, Si 22%", "motion": "stretches Si–O"}, {"frequency_cm-1": 1103, "symmetry": "B2 (∥ b)", "relative_intensity": 1, "raman_active": true, "kinetic_energy": "O 78%, Si 22%", "motion": "stretches Si–O"}, {"frequency_cm-1": 1108, "symmetry": "B3 (∥ a)", "relative_intensity": 0, "raman_active": true, "kinetic_energy": "O 78%, Si 22%", "motion": "stretches Si–O"}, {"frequency_cm-1": 1108, "symmetry": "B1 (∥ c)", "relative_intensity": 0, "raman_active": true, "kinetic_energy": "O 78%, Si 22%", "motion": "stretches Si–O"}, {"frequency_cm-1": 1157, "symmetry": "B1 (∥ c)", "relative_intensity": 0, "raman_active": true, "kinetic_energy": "O 96%", "motion": "stretches Si–O"}, {"frequency_cm-1": 1169, "symmetry": "B3 (∥ a)", "relative_intensity": 2, "raman_active": true, "kinetic_energy": "O 92%", "motion": "stretches Si–O"}, {"frequency_cm-1": 1174, "symmetry": "B2 (∥ b)", "relative_intensity": 0, "raman_active": true, "kinetic_energy": "O 88%", "motion": "stretches Si–O"}, {"frequency_cm-1": 1181, "symmetry": "B3 (∥ a)", "relative_intensity": 0, "raman_active": true, "kinetic_energy": "O 88%", "motion": "stretches Si–O"}, {"frequency_cm-1": 1183, "symmetry": "B1 (∥ c)", "relative_intensity": 0, "raman_active": true, "kinetic_energy": "O 85%", "motion": "stretches Si–O"}, {"frequency_cm-1": 1185, "symmetry": "A", "relative_intensity": null, "raman_active": true, "kinetic_energy": "O 84%, Si 16%", "motion": "stretches Si–O"}, {"frequency_cm-1": 1191, "symmetry": "B2 (∥ b)", "relative_intensity": 1, "raman_active": true, "kinetic_energy": "O 85%", "motion": "stretches Si–O"}, {"frequency_cm-1": 1209, "symmetry": "A", "relative_intensity": null, "raman_active": true, "kinetic_energy": "O 77%, Si 23%", "motion": "stretches Si–O"}, {"frequency_cm-1": 1220, "symmetry": "B1 (∥ c)", "relative_intensity": 0, "raman_active": true, "kinetic_energy": "O 80%, Si 20%", "motion": "stretches Si–O"}, {"frequency_cm-1": 1222, "symmetry": "B2 (∥ b)", "relative_intensity": 0, "raman_active": true, "kinetic_energy": "O 74%, Si 26%", "motion": "stretches Si–O"}, {"frequency_cm-1": 1225, "symmetry": "B3 (∥ a)", "relative_intensity": 0, "raman_active": true, "kinetic_energy": "O 76%, Si 24%", "motion": "stretches Si–O"}, {"frequency_cm-1": 1239, "symmetry": "B1 (∥ c)", "relative_intensity": 0, "raman_active": true, "kinetic_energy": "O 73%, Si 27%", "motion": "stretches Si–O"}, {"frequency_cm-1": 1242, "symmetry": "A", "relative_intensity": null, "raman_active": true, "kinetic_energy": "O 75%, Si 25%", "motion": "stretches Si–O"}, {"frequency_cm-1": 1245, "symmetry": "B2 (∥ b)", "relative_intensity": 9, "raman_active": true, "kinetic_energy": "O 76%, Si 24%", "motion": "stretches Si–O"}, {"frequency_cm-1": 1246, "symmetry": "B3 (∥ a)", "relative_intensity": 1, "raman_active": true, "kinetic_energy": "O 75%, Si 25%", "motion": "stretches Si–O"}]}, "structure": {"cell": {"a": 16.459, "b": 20.191, "c": 5.041}, "sites": [["Si", "8l", 0.0927, 0.1204, 0.5584], ["Si", "8l", 0.0922, 0.2782, 0.5646], ["Si", "8l", 0.1857, 0.0756, 0.0547], ["Si", "8l", 0.1883, 0.3113, 0.066], ["O", "4e", 0.2106, 0, 0], ["O", "4h", 0, 0.0998, 0.5], ["O", "4h", 0, 0.2988, 0.5], ["O", "4k", 0.25, 0.25, 0.0344], ["O", "8l", 0.1037, 0.1994, 0.5276], ["O", "8l", 0.1135, 0.3008, 0.8631], ["O", "8l", 0.1136, 0.0984, 0.8575], ["O", "8l", 0.1535, 0.0836, 0.3556], ["O", "8l", 0.1536, 0.3152, 0.3643], ["O", "8l", 0.2348, 0.3796, 0.0033]], "relaxed_in": "r²SCAN", "starting_structure": "a calculated one from the Materials Project"}, "ground_state": {"method": "r²SCAN", "program": "dft", "energy_above_hull_meV_per_atom": 13, "magnetic_order": "none"}, "notes_on_the_results": {"notes": ["The second strongest line, at 1094 cm⁻¹, is 91% as strong as the strongest, so a small error could make them change places.", "The Born charges, as means over directions and each element's atoms, are 3.24 for Si and −1.62 for O. A line's dipole needn't follow from the mean Born charges, since their principal values run from 2.61 to 3.94 for Si and from −3.24 to −0.84 for O.", "The remaining notes are on the crystal's structure and ground state.", "The crystal lies 13 meV per atom above another structure of this formula, a measured one (COD 9005017) in space group P3_221."]}, "run_times": {"this_property": ["r²SCAN DFPT Γ-point phonons, permittivity and Born charges with their ground state (48 atoms, 12 k-points, further k-points of its own for the field's response): 2.4 min on 16 vCPUs (AMD EPYC)."]}}